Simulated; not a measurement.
{"formula": "Y2GeO5", "space_group": "C2/c", "property": "Seebeck coefficient against doping and temperature", "of": {"carriers": "electrons"}, "method": {"name": "Boltzmann equation at a constant relaxation time, on HSE06's bands with spin–orbit coupling, as our own script fitted them to its levels and r²SCAN's", "program": "The DFT code and BoltzTraP2 26.3.1", "known_error": "In our only tests with gaps over 1 eV in r²SCAN, on three oxides and TiCoSb, whose gaps reach 2.2 eV, it fell short of all 14 measured coefficients, typically by a third. Our checks add no k-points between the lines that a note describes, so a value can occasionally be off by several times what they show, above all where many bands cross near an edge, as in a supercell."}, "notes": ["Each mass is that of one parabolic band with as many electrons and the same conductivity or Seebeck coefficient.", "The values without an axis are for grains of all orientations side by side. In so low a symmetry the axes are the conductivity's principal ones, which are found anew at each doping and temperature.", "While one sign of carrier conducts, the coefficient depends on how the relaxation time changes with energy, and not on its length. The second set of values has scattering in proportion to the density of states, which in doped crystals missed measurements by more, nearly always falling short, and sometimes had the wrong sign.", "The highest power factor is sought among the dopings of 10¹⁷ to 10²¹ per cm³ that give the coefficient the carriers' own sign, and leave the Fermi level within 0.5 eV of the gap.", "Doping only moves the Fermi level in the static crystal's bands, which is crude at 10²¹ per cm³. Phonon drag and polarons are left out, and whether the crystal can be so doped or so heated isn't calculated.", "The remaining notes are on the crystal's structure and ground state.", "The gap in r²SCAN is typically 20 to 30% too narrow, by our tests."], "caution": "Some of these results are doubtful; see the notes after them.", "structure": {"cell": {"a": 14.874, "b": 6.837, "c": 10.466, "beta": 121.89}, "sites": [["Y", "8f", 0.0351, 0.2422, 0.4648], ["Y", "8f", 0.1376, 0.1281, 0.837], ["Ge", "8f", 0.1847, 0.4056, 0.3086], ["O", "8f", 0.0168, 0.0973, 0.8973], ["O", "8f", 0.0841, 0.4958, 0.1344], ["O", "8f", 0.1167, 0.2028, 0.3232], ["O", "8f", 0.1965, 0.1541, 0.6757], ["O", "8f", 0.2042, 0.4259, 0.9461]], "relaxed_in": "r²SCAN", "starting_structure": "a measured one from the Crystallography Open Database"}, "values": {"net_doping_per_cm3": [1e+18, 1e+19, 1e+20, 1e+21], "seebeck_coefficient_microvolt_per_K": {"300 K": [-394, -204, -65, null], "600 K": [-485, -290, -118, null], "900 K": [-539, -342, -160, null]}, "seebeck_coefficient_with_scattering_by_density_of_states_microvolt_per_K": {"300 K": [-349, -163, -41, null], "600 K": [-436, -243, -81, null], "900 K": [-488, -292, -115, null]}, "seebeck_coefficient_by_axis_microvolt_per_K": {"best conducting": {"300 K": [-394, -204, -64, null], "600 K": [-485, -289, -118, null], "900 K": [-538, -342, -159, null]}, "second": {"300 K": [-394, -204, -65, null], "600 K": [-485, -290, -118, null], "900 K": [-539, -342, -160, null]}, "third": {"300 K": [-394, -204, -65, null], "600 K": [-485, -290, -118, null], "900 K": [-539, -342, -160, null]}}, "conductivity_over_relaxation_time_1e18_per_ohm_m_s": {"300 K": [0.06, 0.59, 5.6, null], "600 K": [0.058, 0.57, 5.5, null], "900 K": [0.056, 0.55, 5.3, null]}, "conductivity_over_relaxation_time_by_axis_1e18_per_ohm_m_s": {"best conducting": {"300 K": [0.064, 0.64, 6.0, null], "600 K": [0.062, 0.62, 5.9, null], "900 K": [0.06, 0.6, 5.7, null]}, "second": {"300 K": [0.06, 0.59, 5.6, null], "600 K": [0.058, 0.57, 5.5, null], "900 K": [0.056, 0.55, 5.3, null]}, "third": {"300 K": [0.055, 0.55, 5.2, null], "600 K": [0.053, 0.53, 5.1, null], "900 K": [0.051, 0.51, 4.9, null]}}, "fermi_level_above_the_conduction_band_bottom_eV": {"300 K": [-0.05, 0.02, 0.16, null], "600 K": [-0.16, -0.04, 0.15, null], "900 K": [-0.29, -0.11, 0.12, null]}, "conductivity_mass_in_electron_masses": {"300 K": [0.47, 0.48, 0.5, null], "600 K": [0.49, 0.49, 0.51, null], "900 K": [0.51, 0.51, 0.53, null]}, "seebeck_mass_in_electron_masses": {"300 K": [0.46, 0.46, 0.47, null], "600 K": [0.47, 0.47, 0.48, null], "900 K": [0.47, 0.47, 0.48, null]}, "highest_power_factor_over_relaxation_time_1e10_W_per_m_K2_s": {"300 K": 2.8, "600 K": 7.8, "900 K": 14}, "doping_at_that_power_factor_per_cm3": {"300 K": 3e+19, "600 K": 8e+19, "900 K": 1e+20}, "seebeck_coefficient_at_that_power_factor_microvolt_per_K": {"300 K": -133, "600 K": -135, "900 K": -139}, "gap_of_these_bands_eV": 5.86}, "ground_state": {"method": "r²SCAN", "program": "dft", "energy_above_hull_meV_per_atom": 0, "magnetic_order": "none"}, "notes_on_the_results": {"notes": ["The bands are r²SCAN's, corrected by a fit to HSE06's own levels at 36 k-points. Near the edges the fit misses a point that is left out of it by about 5 meV, on average.", "The bands have a gap of 5.86 eV, against a gap of 4.82 eV in r²SCAN with spin–orbit coupling.", "Within 0.3 eV of their bottom, the conduction bands have minima at Γ (one valley).", "The sums count the calculated bands' states within 1.2 eV of the band edges, with BoltzTraP2's limit on the Fermi function's argument (fd._FD_XMAX) set to 60. For the second set, our script finds the mean squared velocity at each energy in bins of 0.005 meV, on up to eight randomly shifted k-meshes.", "BoltzTraP2 interpolated the bands from 1,365 k-points that symmetry leaves distinct, and misses further points near the edges by about 1 meV. The crystal's lattice planes lie up to 8.9 Å apart, so each k-point near a band edge was put on a line of 16 across the zone, at right angles to those planes. As a check, the sums were repeated with lines of half as many, and with a Fourier series that is smoother from one line to the next, each time with other random shifts. That changes the given tables of Seebeck coefficients and conductivities by 2% or less, with a coefficient's size taken as at least 86 μV/K and at most 500.", "A null Seebeck coefficient at one doping is where the Fermi level would lie over 0.5 eV beyond the gap, which wasn't calculated."]}, "run_times": {"this_property": ["r²SCAN+SOC single point with band energies, 27 runs (32 atoms, 24 k-points): from 17 s (bands at 6 k-points) to 2.4 min (bands at 60 k-points) on 16 vCPUs, summing to 41 min.", "Gaussian-process model of a hybrid's correction to the bands, 3 runs: 1 to 2 s each on 4 vCPUs (Intel Xeon), summing to 5 s.", "HSE06+SOC single point with band energies, 5 runs (32 atoms, 12 k-points, bands at 6 k-points, light settings): 1.7 to 4.8 min each on 32 vCPUs, summing to 16 min.", "BoltzTraP2, band interpolation and Boltzmann transport, 3 runs (32 atoms, 23 bands): from 42 s to 53 s (both of those: 1,365 irreducible k-points) on 4 vCPUs (Intel Xeon), summing to 2.4 min.", "BoltzTraP2, band interpolation and search for valleys (32 atoms, 23 bands, 114 irreducible k-points): 3 s on 4 vCPUs (Intel Xeon).", "Together these used 19 vCPU-hours."]}}